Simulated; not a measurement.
{"formula": "InPF6", "space_group": "R-3m", "property": "relaxed structure and formation energy", "method": {"name": "r²SCAN", "program": "dft", "known_error": "On oxides and halides in our tests, it missed measured formation enthalpies by 0.07 eV per atom and volumes by 1% on average. Its competing phases and elements may have used any of our builds. Put on one zero, their energies agreed within 0.13 meV per atom in nine of ten, but about one magnetic run in fifty ended in another state."}, "notes": ["A learned potential took the relaxation's first steps, and DFT finished it. No distortion of lower symmetry was looked for, except any that an order of spins or orbitals brings, so the crystal may be unstable against one.", "The hull is built from a list of measured and predicted phases of these elements, in the same method. Most of those were relaxed by a learned potential and then loosely by DFT, which in a few left the potential's cell as it was.", "Our list of phases has no other structure of this formula, so none was compared.", "The gap of a halide in r²SCAN is typically 25 to 35% too narrow, by our tests."], "structure": {"cell": {"a": 5.368, "c": 14.434}, "sites": [["In", "3a", 0, 0, 0], ["P", "3b", 0, 0, 0.5], ["F", "18h", 0.1422, 0.8578, 0.4353]], "relaxed_in": "r²SCAN", "before_relaxation": {"source": "a calculated one, made by putting other elements into a structure from the Materials Project or the Crystallography Open Database and relaxing it with the learned potential PET-OMat", "space_group": "R-3m", "cell": {"a": 5.488, "c": 14.909}, "sites": [["In", "3a", 0, 0, 0], ["P", "3b", 0, 0, 0.5], ["F", "18h", 0.1411, 0.8589, 0.4365]]}}, "values": {"formation_energy_eV_per_atom": -2.626, "energy_above_hull_meV_per_atom": 34, "cohesive_energy_eV_per_atom": 4.01, "band_gap_eV": 4.94, "gap_is_direct": false, "least_direct_gap_eV": 5.27, "density_g_per_cm3": 3.59, "volume_Å3_per_atom": 15.01, "magnetic_order": "none", "dimensions_of_bonding": 3, "is_polar": false, "nearest_neighbours_Å": {"P–F": 1.62, "In–F": 3.07}, "neighbours": {"In": "12 F at 3.07 Å", "P": "6 F at 1.62 Å", "F": "1 P at 1.62 Å and 2 In at 3.07 Å"}, "lowest_mixture_of_other_formulas": [{"formula": "InF3", "space_group": "R-3c", "share_of_atoms": 0.5, "formation_energy_eV_per_atom": -2.804, "structure_is_from": "the Materials Project"}, {"formula": "PF5", "space_group": "P6_3/mmc", "share_of_atoms": 0.45, "formation_energy_eV_per_atom": -2.794, "structure_is_from": "the Materials Project"}, {"formula": "P", "share_of_atoms": 0.05}], "energy_above_that_mixture_meV_per_atom": 34}, "notes_on_the_results": {"notes": ["Through its 12 F, In shares edges with 6 In and 6 P. Through its 6 F, P shares edges with 6 In.", "The formation energy is relative to tetragonal In, black P (measured enthalpies usually start from red P or else from white P, which lies higher) and F₂ molecules.", "No moments survive from a start with parallel spins.", "The band gap is indirect, from the zone-boundary point k = (0.5, 0, 0.5) to the zone-boundary point k = (0, 0, 1.5). The least direct gap lies at the zone-boundary point k = (0, 0, 1.5). Here k is in the reciprocal axes of the conventional cell."]}, "run_times": {"relaxation_and_ground_state": ["The learned potential PET-MAD, first guess at the structure, which DFT may not use (8 atoms): 15 s on 4 vCPUs (AMD EPYC).", "r²SCAN single point (8 atoms, 108 k-points, spin-polarised): 10 s on 4 vCPUs (AMD EPYC).", "r²SCAN relaxation, 2 runs (8 atoms): 12 s (7×7×7 k-mesh, 2 steps) and 13 s (108 k-points, 6 steps) on 4 vCPUs (AMD EPYC).", "r²SCAN single point with band energies, 3 runs (8 atoms, 108 k-points): from 6 s (bands at 7 k-points) to 8 s (bands at 67 k-points) on 4 vCPUs (AMD EPYC), summing to 21 s.", "Together these used 4.7 vCPU-minutes."]}}